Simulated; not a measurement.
{"material": "amorphous Hf₂Si₂O₅N₂", "defect": "Mo in place of Hf", "method": "These results are calculated by density functional theory, in the hybrid HSE06 unless a key names another functional. The film is modelled by 6 periodic cells, with no surface, which were chosen from 12 for a low energy, a wide gap and few dangling bonds. First the learned potential PET-MAD-S 1.6 quenched them from the melt at about 70 K/ps, with springs to keep hot anions from pairing. r²SCAN then aged each by keeping whichever of over 100 local disturbances lowered it, and r²SCAN+rVV10 relaxed it to zero stress. Plain r²SCAN then relaxed its atoms once more. Each site is a random Hf atom of a cell. The film only relaxes about the defect, and isn't melted or annealed with it, so an impurity that was there during growth may be bonded otherwise. Our plane-wave PAW DFT code relaxed each charge at fixed volume and spin, first in r²SCAN (500 eV) from distorted starts and from the neighbouring charges' structures, and then in HSE06 (450 eV) from the best of those, at Γ. Spin–orbit coupling and zero-point motion are left out. Charged cells have Kumagai and Oba's correction, and vertical levels that of Gake et al., both in our own code, with the film's dielectric constants from perturbation theory in r²SCAN, at Γ in one to three of its cells.", "known_error": "In our tests, mostly on vacancies, H and main-group guests in oxides and nitrides, a site's thermodynamic level in HSE06 moved by 0.05 eV in VASP at the same structures (root mean square), by 0.2 in a cell four times as large, and by 0.2 with 60% more starts, which moved a mean of six sites by 0.1. Most hardly moved, and a few by 1 eV or more. Those starts moved HSE06's vertical levels by 0.4 eV, and formation energies in both HSE06 and r²SCAN by 0.2, apart from two sites in Si₃N₄. Where we compared them, HSE06's gaps of such cells lay from about 1.5 eV under measured ones (SiO₂ and AlN) to about 1 over (Nb₂O₅), so whether a level near an edge is in a real film's gap isn't settled.", "check_against_measurements": "We found no measured level of an identified defect in an amorphous nitride. In HSE06, eleven vertical levels in amorphous oxides were 0.9 eV from measured absorption, photoemission and detrapping energies (root mean square), which misses our bar of 0.6, though an absorption also has the attraction that these leave out. The error in a change was 1.2 eV, against 2.1 for predicting none. HSE06's thermodynamic levels in two silicate glasses failed against redox potentials in melts: under 80% of pairs were in order, and changes were worse than predicting none. A melt compensates each charge and these cells don't, and the errors follow the defect's charge, by about 1 eV for each unit.", "definitions": "A level is the Fermi level at which two relaxed charges are equal in energy, whatever barrier lies between them. A vertical level keeps the atoms of its first charge, and has no attraction between electron and hole. Each method's edges are its own highest filled and lowest empty levels of the same cell with nothing added. They can be tail states, and they and the film's own traps can lie on the miscoordinated atoms that a fast quench leaves. U is the level at which a charge gains an electron less that at which it loses one. It is given only at sites where every carrier is on or beside the defect, and the spin on the Mo changes in both steps with no bond between anions made or broken, so its mean needn't be the difference of the mean levels. A carrier counts as spread if under about half of it lies in a sphere of 15 atoms' volume. So small a cell can't hold a shallow, hydrogen-like state. A state with no unpaired electron is spin-restricted. Each method has its own state of each charge, which is the lowest that it found, except that one with a spread carrier has to be 0.7 eV lower to count, and one with a carrier trapped elsewhere 0.5 eV. Charges that weren't tried can be lower, as the film itself can trap further carriers. A bond is any contact within 0.45 Å of the covalent radii's sum that no third atom bridges at over 80°. Formation energies have the Fermi level at the method's own valence edge, and exchange atoms with bcc Mo and hcp Hf. They leave out what the glass itself gained, where undoing the defect shows a gain. If the Mo held all the change, its formal valence would be the charge plus 4. An atom's spin or share is that in its Voronoi cell.", "charges_tried": ["+2", "+1", "0", "−1"], "site": "1 of 6", "place_angstrom": [4.59, 8.29, 8.82], "bonds_of_the_Hf_that_was_there_in_r2scan": "O at 1.93, N at 2.04, O at 2.13, N at 2.14, N at 2.17, O at 2.51 Å", "the_host_cells_atoms_by_number_of_bonds_in_r2scan": {"Hf": {"5": 2, "6": 12, "7": 4, "8": 2}, "N": {"3": 13, "4": 7}, "O": {"2": 14, "3": 32, "4": 4}, "Si": {"4": 19, "5": 1}}, "structure_before_relaxing_made_from_the_r2scan_host": {"lattice_angstrom": [[10.863, -0.011, -0.057], [-0.015, 11.334, -0.1], [-0.055, -0.101, 10.907]], "positions_angstrom": {"Hf1": [5.56, 5.99, 1.09], "Hf2": [10.49, 3.2, 0.88], "Hf3": [9.52, 10.22, 4.13], "Hf4": [1.74, 9.05, 3.22], "Hf5": [0.62, 1.36, 3.34], "Hf6": [0.44, 8.53, 8.6], "Hf7": [5.23, 2.88, 7.37], "Hf8": [8.93, 10.75, 7.78], "Hf9": [5.59, 2.89, 0.11], "Hf10": [8.07, 7.49, 9.51], "Hf11": [2.62, 6.98, -0.05], "Hf12": [9.38, 11.02, 0.49], "Hf13": [0.85, 6.94, 5.87], "Hf14": [4.26, 0.03, 8.98], "Hf15": [10.67, 5.39, 9.51], "Hf16": [6.47, 11.1, 5.69], "Hf17": [3.27, 2.99, 2.27], "Hf18": [2.56, 3.46, 9.36], "Hf19": [7.2, 9.18, 2.26], "N20": [7.0, 2.75, 9.11], "N21": [5.1, 4.14, 2.03], "N22": [2.23, 5.58, 9.17], "N23": [4.67, 9.85, 10.13], "N24": [9.68, 6.85, 2.06], "N25": [2.04, 5.26, 6.29], "N26": [10.22, 7.36, 10.27], "N27": [6.91, 11.38, 7.78], "N28": [9.02, 3.53, 5.25], "N29": [5.99, 0.71, 10.44], "N30": [1.25, 2.93, 7.61], "N31": [9.37, 4.76, 0.18], "N32": [6.93, 4.03, 6.92], "N33": [4.03, 9.88, 7.51], "N34": [10.29, 5.86, 4.64], "N35": [5.71, 10.43, 1.79], "N36": [9.92, 0.91, 4.51], "N37": [3.99, 7.01, 7.16], "N38": [10.77, 8.49, 4.27], "N39": [1.44, 8.73, 6.78], "O40": [5.97, 8.06, 5.44], "O41": [4.52, 6.98, 10.51], "O42": [7.49, 5.12, 2.25], "O43": [2.63, 1.54, 3.88], "O44": [8.59, 0.45, 9.8], "O45": [7.48, 9.78, 0.13], "O46": [3.98, 4.35, 7.9], "O47": [4.36, 6.35, 4.48], "O48": [6.58, 3.48, 4.19], "O49": [6.21, 7.43, 2.85], "O50": [7.31, 10.29, 3.91], "O51": [8.21, 5.63, 8.79], "O52": [10.8, 1.52, 9.41], "O53": [7.52, 6.92, 0.5], "O54": [7.28, 5.79, 4.95], "O55": [7.12, 2.6, 1.53], "O56": [4.32, 2.18, 9.01], "O57": [5.87, 4.69, 10.51], "O58": [2.36, 0.46, 9.53], "O59": [0.76, 3.68, 10.27], "O60": [2.21, 8.35, 9.6], "O61": [2.5, 11.21, 5.72], "O62": [3.27, 2.7, 5.91], "O63": [0.99, 5.91, 0.66], "O64": [4.84, 1.06, 6.47], "O65": [6.5, 8.06, 8.6], "O66": [8.31, 7.91, 4.08], "O67": [3.19, 10.23, 2.58], "O68": [10.83, 6.69, 7.71], "O69": [9.93, 1.3, 1.49], "O70": [3.46, 3.32, 0.24], "O71": [1.38, 2.49, 1.76], "O72": [0.21, 10.65, 8.16], "O73": [9.12, 9.87, 2.11], "O74": [4.37, 1.33, 1.89], "O75": [9.16, 8.94, 8.51], "O76": [7.44, 1.4, 5.53], "O77": [3.6, 6.52, 1.88], "O78": [3.47, 8.83, 5.09], "O79": [0.75, 3.29, 4.92], "O80": [4.76, 11.59, 4.2], "O81": [8.56, 10.22, 5.97], "O82": [10.22, 3.71, 2.81], "O83": [2.68, 4.52, 3.42], "O84": [9.56, 3.7, 8.35], "O85": [0.22, 10.55, 10.66], "O86": [1.2, 8.28, 1.44], "O87": [1.98, 7.05, 3.89], "O88": [0.59, 10.74, 3.11], "O89": [9.6, 1.49, 7.09], "Si90": [9.81, 7.2, 3.74], "Si91": [3.15, 6.04, 3.4], "Si92": [1.84, 3.57, 6.14], "Si93": [4.4, 7.53, 5.61], "Si94": [0.8, 0.15, 9.53], "Si95": [2.78, 9.71, 6.39], "Si96": [9.0, 1.84, 5.51], "Si97": [4.45, 11.24, 2.57], "Si98": [10.89, 7.21, 0.93], "Si99": [6.84, 7.2, 4.36], "Si100": [6.62, 3.7, 2.58], "Si101": [10.59, 2.44, 8.05], "Si102": [8.58, 5.79, 1.21], "Si103": [3.05, 5.69, 7.61], "Si104": [5.96, 10.59, 0.13], "Si105": [7.14, 1.05, 9.25], "Si106": [7.87, 4.06, 8.36], "Si107": [10.3, 4.21, 4.35], "Si108": [3.53, 1.07, 5.26], "Si109": [7.45, 4.24, 5.35], "Mo110": [4.59, 8.29, 8.82]}}, "gap_in_hse06_ev": 4.63, "gap_in_r2scan_ev": 3.72, "levels": [{"charges": "+2/+1", "above_valence_edge_in_hse06_ev": 1.48, "below_conduction_edge_in_hse06_ev": 3.15, "above_valence_edge_in_r2scan_ev": 1.07}, {"charges": "+1/0", "above_valence_edge_in_hse06_ev": 2.38, "below_conduction_edge_in_hse06_ev": 2.25, "above_valence_edge_in_r2scan_ev": 1.91}, {"charges": "0/−1", "above_valence_edge_in_hse06_ev": 3.07, "below_conduction_edge_in_hse06_ev": 1.56, "above_valence_edge_in_r2scan_ev": 2.51}], "vertical_levels": [{"from_charge": "+2", "to_charge": "+1", "above_valence_edge_in_hse06_ev": 2.5, "below_conduction_edge_in_hse06_ev": 2.13}, {"from_charge": "+1", "to_charge": "+2", "above_valence_edge_in_hse06_ev": 0.49, "below_conduction_edge_in_hse06_ev": 4.14}, {"from_charge": "+1", "to_charge": "0", "above_valence_edge_in_hse06_ev": 3.41, "below_conduction_edge_in_hse06_ev": 1.22}, {"from_charge": "0", "to_charge": "+1", "above_valence_edge_in_hse06_ev": 1.42, "below_conduction_edge_in_hse06_ev": 3.21}, {"from_charge": "0", "to_charge": "−1", "above_valence_edge_in_hse06_ev": 4.01, "below_conduction_edge_in_hse06_ev": 0.63}, {"from_charge": "−1", "to_charge": "0", "above_valence_edge_in_hse06_ev": 2.19, "below_conduction_edge_in_hse06_ev": 2.44}], "u_by_charge_in_hse06_ev": {"+1": 0.9, "0": 0.69}, "states_in_hse06": [{"charge": "+2", "unpaired_electrons": 0, "lowest_of_the_charges_tried_at_fermi_levels": "below 1.48 eV", "formation_energy_in_r2scan_ev": 1.96, "correction_included_in_hse06_ev": 0.37, "bonds_of_the_added_Mo": "O at 1.77, N at 1.81, N at 1.88, O at 2.03, N at 2.15, O at 2.56 Å", "unpaired_electrons_tried_in_either_method": [0], "starts": {"HSE06": 1, "r²SCAN": 6}, "largest_force_ev_per_angstrom": 0.031, "relaxed_positions_of_atoms_that_moved_over_0.15_angstrom": {"N33": [3.99, 9.68, 7.64], "N37": [4.08, 7.04, 7.31], "O41": [4.52, 7.06, 10.38], "O58": [2.42, 0.31, 9.46], "O61": [2.54, 11.14, 5.85], "O64": [4.77, 0.93, 6.64], "O78": [3.62, 8.82, 5.22]}}, {"charge": "+1", "unpaired_electrons": 1, "carriers": "on or beside the defect", "lowest_of_the_charges_tried_at_fermi_levels": "above 1.48 eV and below 2.38 eV", "formation_energy_in_r2scan_ev": 3.03, "correction_included_in_hse06_ev": 0.05, "bonds_of_the_added_Mo": "O at 1.75, N at 1.94, N at 1.97, N at 2.10, O at 2.12 Å", "atoms_with_most_spin": [{"atom": "Mo110", "spin": 0.74}], "unpaired_electrons_tried_in_either_method": [1], "starts": {"HSE06": 1, "r²SCAN": 6}, "largest_force_ev_per_angstrom": 0.046}, {"charge": "0", "unpaired_electrons": 2, "carriers": "on or beside the defect", "lowest_of_the_charges_tried_at_fermi_levels": "above 2.38 eV and below 3.07 eV", "formation_energy_in_r2scan_ev": 4.94, "bonds_of_the_added_Mo": "O at 1.85, N at 1.98, N at 2.08, N at 2.09, O at 2.18, O at 2.55 Å", "atoms_with_most_spin": [{"atom": "Mo110", "spin": 1.5}], "other_minima": [{"uncorrected_energy_over_this_in_hse06_ev": 0.41, "unpaired_electrons": 0}], "unpaired_electrons_tried_in_either_method": [0, 2], "starts": {"HSE06": 2, "r²SCAN": 10}, "largest_force_ev_per_angstrom": 0.017, "relaxed_positions_of_atoms_that_moved_over_0.15_angstrom": {"O65": [6.38, 8.0, 8.68]}}, {"charge": "−1", "unpaired_electrons": 3, "carriers": "on or beside the defect", "lowest_of_the_charges_tried_at_fermi_levels": "above 3.07 eV", "formation_energy_in_r2scan_ev": 7.45, "correction_included_in_hse06_ev": 0.24, "bonds_of_the_added_Mo": "O at 1.99, N at 2.04, N at 2.12, N at 2.17, O at 2.19, O at 2.38 Å", "atoms_with_most_spin": [{"atom": "Mo110", "spin": 2.24}], "other_minima": [{"uncorrected_energy_over_this_in_hse06_ev": 0.5, "unpaired_electrons": 1}], "unpaired_electrons_tried_in_either_method": [1, 3], "starts": {"HSE06": 2, "r²SCAN": 12}, "largest_force_ev_per_angstrom": 0.045, "relaxed_positions_of_atoms_that_moved_over_0.15_angstrom": {"O65": [6.35, 8.05, 8.7], "Mo110": [4.39, 8.31, 8.84]}}]}